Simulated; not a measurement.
{"formula": "Zn3WN4", "space_group": "Pmn2_1", "property": "point defect", "of": {"defect": "Zn vacancy", "site": ["Zn", "2a", 0, 0.1676, 0]}, "method": {"name": "HSE06 supercell at one k-point, with the atoms held where r²SCAN left them after a search in PBEsol, and corrected for its size", "program": "VASP 6.6.1, with our DFT code for the band gap and the permittivities, and pydefect 0.10.1 for the correction", "known_error": "This sort of defect wasn't checked systematically, but donors' levels deeper than 0.1 eV were 0.3 eV from measured ones on average, and anion vacancies' 0.5 eV; it binds localised holes less deeply than our study in r²SCAN, by up to 2 eV in the widest gaps."}, "notes": ["VASP then ran HSE06 on three of the defect's structures and on the perfect cell, with the atoms held. Those are the states that were stable in r²SCAN or might become so, and the hybrid hasn't tested any other charge. The valence-band top is the perfect cell's highest level, moved by r²SCAN's step from its k-point to the true top, and the gap of 3.8 eV is HSE06's by our DFT code. These values leave out spin–orbit coupling, which hardly changes the ground state's gap.", "At a charge of 0 or above, the vacancy's holes can bond the anions around it in many ways. So further starting structures brought those anions together, or moved one towards the empty site. The most promising new structures, if any, were also relaxed in r²SCAN, and count where it finds them clearly lower. A still lower one isn't ruled out.", "The remaining notes are on the crystal's structure and ground state.", "The gap in r²SCAN is typically 20 to 30% too narrow, by our tests."], "caution": "Some of these results are doubtful; see the notes after them.", "values": {"host_band_gap_eV": 3.84, "stable_charges": [0, -1, -2], "further_charges_may_be_stable": true, "transition_levels": [{"charges": "0/-1", "above_valence_band_eV": null, "below_conduction_band_eV": null}, {"charges": "-1/-2", "above_valence_band_eV": 0.77, "below_conduction_band_eV": 3.08}]}, "structure": {"cell": {"a": 6.514, "b": 5.634, "c": 5.309}, "sites": [["Zn", "2a", 0, 0.1676, 0], ["Zn", "4b", 0.2487, 0.3324, 0.4993], ["W", "2a", 0, 0.83, 0.5], ["N", "2a", 0, 0.1433, 0.6163], ["N", "2a", 0, 0.8292, 0.1498], ["N", "4b", 0.2366, 0.6735, 0.6159]], "relaxed_in": "r²SCAN", "starting_structure": "a calculated one from the Materials Project"}, "ground_state": {"method": "r²SCAN", "program": "our DFT code", "energy_above_hull_meV_per_atom": 0, "magnetic_order": "none"}, "notes_on_the_results": {"notes": ["Charges from +4 to −2 were calculated, in a supercell of 64 atoms whose images lie 10.1 Å apart. There, at one mean-value k-point, away from Γ, VASP relaxed 44 defect structures with PBEsol, and then, with r²SCAN, the best at each charge that the defect held. A relaxation stops, often at its first step in the second functional, once it is predicted to gain under 4 meV more in the first or 8 meV in the second, and that gain is counted. One that runs out of steps may have up to 50 meV left. The size correction (after Kumagai and Oba) uses a static permittivity of 11.4 to 13.6 by axis. Of two sites it is on the one that is lowest at a charge of −2, by 0.09 eV in PBEsol. Its other charges were started only there, and on another site its levels may differ.", "As the Fermi level rises through the gap, the defect's charge goes from 0 to −1, then −2. (0/−1) isn't settled: at a charge of 0, a further hole may well be held like the one before it, but this method can't show by how much. (−1/−2) lies 0.77 eV above the valence-band top and 3.08 eV below the conduction-band bottom. It isn't known whether the defect can turn positive.", "Counting from the valence-band top, the study from r²SCAN's energies, in the same gap, has (0/−1) not settled; (−1/−2) at 0.76 eV. That study's energy at a charge of −1 isn't plain r²SCAN's, whose self-interaction tends to spread a carrier. The trapped hole's energy is taken from its orbital, as calculated in the same structure without that carrier.", "At a charge of −2, its 4 nearest N (at first 2.03 to 2.07 Å away) move about 0.2 Å outwards. At a charge of −1, with one unpaired electron and 65% of the atoms' spin on two N, its 4 nearest N (at first 2.03 to 2.07 Å away) move about 0.2 Å outwards.", "At a charge of −1, HSE06 leaves a force of 1.0 eV/Å, net of any in the perfect cell, on an atom, so that state might gain up to some tenths of an eV by relaxing. With self-interaction taken out, the study in r²SCAN traps a hole 0.76 eV from the valence-band top, at a charge of −1. Methods can differ by half an eV or more on such a carrier, even on one structure.", "These further numbers aren't settled. By HSE06's own states, at 0, −1 and −2, (0/−1) lies 0.05 eV inside the valence band.", "The study in r²SCAN has these doubts, which the hybrid hasn't tested. With the Fermi level at the valence-band top, W on Zn's site and a distant vacancy of W together cost 6.7 eV less, so there this vacancy may turn into such a pair. With the Fermi level at the valence-band top, N on Zn's site and a distant vacancy of N together cost 2.5 eV less, so there this vacancy may turn into such a pair.", "HSE06 often makes so wide a gap too narrow, by a few tenths of an eV or, in the widest, by over 2 eV, so levels may lie further from one edge or both than is given, and one just inside the true gap may be missed."]}, "run_times": {"this_property": ["Our DFT code, r²SCAN single point (16 atoms, 48 k-points): 11 s on 4 vCPUs (AMD EPYC).", "Our DFT code, HSE06 single point with band energies (16 atoms, 54 k-points, bands at 6 k-points): 1.8 min on 16 vCPUs (AMD EPYC).", "Our DFT code, r²SCAN single point with band energies (16 atoms, 108 k-points, bands at 4 k-points): 21 s on 4 vCPUs (AMD EPYC).", "Our DFT code, r²SCAN DFPT Γ-point phonons, permittivity and Born charges with their ground state (16 atoms, 48 k-points, further k-points of its own for the field's response): 45 s on 16 vCPUs (AMD EPYC).", "pydefect, finite-size charge corrections, 53 runs: 2 to 4 s each on 4 vCPUs, summing to 2.2 min.", "Its runs, timed or not, include those on the perfect crystal, and the semilocal search for the defect's structures."]}}